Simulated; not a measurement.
{"formula": "Y2MgS4", "space_group": "Cmc2_1", "property": "relaxed structure and formation energy", "method": {"name": "r²SCAN", "program": "dft", "known_error": "On compounds other than oxides and halides in our tests, it missed measured formation enthalpies by 0.06 eV per atom and volumes by 1.6% on average. Its competing phases and elements may have used any of our builds. Put on one zero, their energies agreed within 0.13 meV per atom in nine of ten, but about one magnetic run in fifty ended in another state."}, "notes": ["A learned potential took the relaxation's first steps, and DFT finished it. No distortion of lower symmetry was looked for, except any that an order of spins or orbitals brings, so the crystal may be unstable against one.", "The hull is built from a list of measured and predicted phases of these elements, in the same method. Most of those were relaxed by a learned potential and then loosely by DFT, which in a few left the potential's cell as it was.", "In our tests the cohesive energies of 22 transition metals missed by 0.4 eV per atom on average, and a compound carries its elements' errors in proportion.", "A label such as Y1 counts that element's sites, in the structure's order.", "The formation energy is relative to hcp Y (ferromagnetic in r²SCAN, unlike the real metal; the moments lower that metal by about 40 meV per Y atom), hcp Mg and orthorhombic S₈.", "The relaxed crystal is itself among the listed phases, one from the Materials Project.", "The gap in r²SCAN is typically 20 to 30% too narrow, by our tests."], "values": {"formation_energy_eV_per_atom": -2.179, "energy_above_hull_meV_per_atom": 20, "cohesive_energy_eV_per_atom": 5.29, "band_gap_eV": 1.72, "gap_is_direct": false, "least_direct_gap_eV": 2.15, "density_g_per_cm3": 3.62, "volume_Å3_per_atom": 21.67, "magnetic_order": "none", "dimensions_of_bonding": 3, "is_polar": true, "nearest_neighbours_Å": {"Mg–S": 2.54, "Y–S": 2.7}, "neighbours": {"Y1": "7 S at 2.72 to 3.00 Å", "Y2": "6 S (3 at 2.70, 1 at 2.71 and 2 at 2.76 Å) [YS₆ octahedron, angles 84 to 96°]", "Mg": "6 S at 2.54 to 2.65 Å [MgS₆ octahedron, angles 86 to 93°]", "S1 and S2": "2 Mg at 2.62 to 2.63 Å and 3 Y at 2.70 to 3.00 Å", "S3": "1 Mg at 2.65 Å and 4 Y (2 at 2.76 and 2 at 2.94 Å)", "S4": "1 Mg at 2.54 Å and 3 Y (1 at 2.70 and 2 at 2.72 Å)"}, "shortest_distances_of_other_pairs_Å": {"Y–Mg": 3.73, "Y–Y": 3.78, "Mg–Mg": 3.78}, "lowest_mixture_of_other_formulas": [{"formula": "Y2S3", "space_group": "Ia-3", "share_of_atoms": 0.714, "formation_energy_eV_per_atom": -2.408, "structure_is_by_analogy": true}, {"formula": "MgS", "space_group": "Fm-3m", "share_of_atoms": 0.286, "formation_energy_eV_per_atom": -1.677, "structure_is_from": "the Materials Project"}], "energy_above_that_mixture_meV_per_atom": 20}, "measured": ["Measured on MgY2S4 (monoclinic): band gap 2.38 eV.", "Measured on MgY2S4 (phase not stated): band gap 2.38 eV (monoclinic).", "Measured: density 3.63 g/cm³ (MnY2S4 type, X-ray)."], "structure": {"cell": {"a": 3.784, "b": 12.481, "c": 12.851}, "sites": [["Y", "4a", 0, 0.1184, 0], ["Y", "4a", 0, 0.3612, 0.2028], ["Mg", "4a", 0, 0.3751, 0.8394], ["S", "4a", 0, 0.013, 0.7903], ["S", "4a", 0, 0.2604, 0.3896], ["S", "4a", 0, 0.2901, 0.6504], ["S", "4a", 0, 0.4633, 0.0177]], "relaxed_in": "r²SCAN", "before_relaxation": {"source": "a calculated one from the Materials Project", "space_group": "Cmc2_1", "cell": {"a": 3.784, "b": 12.477, "c": 12.845}, "sites": [["Y", "4a", 0, 0.1181, 0], ["Y", "4a", 0, 0.3622, 0.202], ["Mg", "4a", 0, 0.3737, 0.8385], ["S", "4a", 0, 0.0118, 0.7887], ["S", "4a", 0, 0.2615, 0.3888], ["S", "4a", 0, 0.2893, 0.6495], ["S", "4a", 0, 0.463, 0.0166]]}}, "notes_on_the_results": {"notes": ["Through its 7 S, Y1 shares faces with 2 Y, edges with 3 Y and 3 Mg, and corners with 4 Y and 4 Mg. Through its 6 S, Y2 shares edges with 5 Y and 3 Mg, and corners with 4 Y (Y–S–Y 114 to 150°) and 3 Mg. Through its 6 S, Mg shares edges with 6 Y and 2 Mg, and corners with 7 Y.", "Another structure of this formula, one from the Materials Project in space group Fd-3m, lies 9 meV per atom below the crystal. That structure has a formation energy of −2.188 eV per atom and 24.7 Å³ per atom, and is listed with 14 atoms in its primitive cell. On its own mesh of k-points, that structure's gap is 2.3 eV in r²SCAN.", "The Y₂S₃ in the mixture lies 9 meV per atom below a measured form, which is in space group P2_1/m (COD 4030479).", "No moments survive from a start with parallel spins.", "The band gap is indirect, from a point near k = (0.1, 0, 0) to the zone-boundary point k = (0, 1, 0). The least direct gap lies at a point near k = (0, 0.78, 0). Here k is in the reciprocal axes of the conventional cell."]}, "run_times": {"relaxation_and_ground_state": ["The learned potential PET-MAD, first guess at the structure, which DFT may not use (14 atoms): 21 s on 4 vCPUs (AMD EPYC).", "r²SCAN single point, 2 runs (14 atoms): 18 s (40 k-points, spin-polarised) and 20 s (180 k-points) on 4 vCPUs (AMD EPYC).", "r²SCAN relaxation (14 atoms, 40 k-points, 4 steps): 18 s on 4 vCPUs (AMD EPYC).", "r²SCAN single point with band energies (14 atoms, 40 k-points, bands at 50 k-points): 8 s on 16 vCPUs (AMD EPYC).", "r²SCAN single point with band energies, 3 runs (14 atoms, 40 k-points): from 13 s (bands at 16 k-points) to 22 s (bands at 24 k-points) on 4 vCPUs (AMD EPYC), summing to 48 s.", "Together these used 10 vCPU-minutes."]}}